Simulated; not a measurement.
{"formula": "Ru3Al2B2", "space_group": "Cmmm", "property": "surface energy and work function", "of": {"face": "(1 1 1)", "termination": "B, with Ru at 0.10 Å beneath it as cut"}, "method": {"name": "r²SCAN on a slab", "program": "dft", "known_error": "In our r²SCAN tests, work functions were 0.2 eV too low on average and up to 0.7 (37 faces of 16 crystals), and five elements' mean surface energies within 21% of measurement; compounds' are untested."}, "notes": ["The surface stress is rough: in our test on one face of a metal, it went from 0.8 to 1.9 N/m with the mesh and the thickness.", "The cut breaks 21.4 Ru–Al (2.52 to 2.70 Å), 18.7 Ru–Ru (2.92 to 3.05 Å), 16.1 Ru–B (2.26 to 2.33 Å), 5.4 Al–Al (2.92 Å) and 2.7 B–B (1.80 Å) bonds per nm², besides 5.4 Al–Al (3.02 Å) contacts, for the two new faces together.", "The slab is bare and stoichiometric. A learned potential (PET-OMat) chose its cut and starting positions, from which r²SCAN relaxed it. A reconstruction may have been missed, and no other thickness was tried."], "values": {"surface_energy_J_per_m2": 1.61, "work_function_eV": 4.96, "tensile_surface_stress_averaged_over_directions_N_per_m": 4.6, "outer_atoms_move_out_from_slab_middle_A": {"B": -0.1}}, "structure": {"cell": {"a": 3.022, "b": 17.645, "c": 2.921}, "sites": [["Ru", "2a", 0, 0, 0], ["Ru", "4i", 0, 0.1749, 0], ["Al", "4j", 0, 0.4211, 0.5], ["B", "4j", 0, 0.2779, 0.5]], "relaxed_in": "r²SCAN", "starting_structure": "a calculated one from the Materials Project", "slab": {"atoms": 35, "thickness_A": 10.4, "surface_cell": {"a": 4.2, "b": 8.95, "gamma": 97.0}}}, "ground_state": {"method": "r²SCAN", "program": "dft", "energy_above_hull_meV_per_atom": 81, "magnetic_order": "none"}, "run_times": {"this_property": ["The learned potential PET-OMat, first guess at the structure, which DFT may not use (7 atoms): 7 s on 4 vCPUs (Intel Xeon).", "The learned potential PET-OMat, screening and relaxations of candidate slabs, 3 runs (at most 112 atoms): from 30 s (1 face) to 3.7 min (13 faces) on 16 vCPUs (AMD EPYC), summing to 4.8 min.", "r²SCAN relaxation in a fixed cell, 3 runs (cell with vacuum): from 13 s (14 atoms, 156 k-points, 6 steps) to 54 s (35 atoms, 45 k-points, 6 steps) on 16 vCPUs (AMD EPYC), summing to 95 s.", "r²SCAN single point, 6 runs: from 12 s (7 atoms, 2,736 k-points) to 46 s (35 atoms, 91 k-points, cell with vacuum) on 16 vCPUs (AMD EPYC), summing to 2.5 min.", "Together these used 2.4 vCPU-hours.", "These runs were for 3 cuts of its faces together."]}}